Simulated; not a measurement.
{"formula": "Cs(H2SeO3)(HSeO3)", "space_group": "P1", "property": "spin–orbit splittings at the band edges", "method": {"name": "r²SCAN with spin–orbit coupling", "program": "dft", "known_error": "In our tests on 11 semiconductors with no atom heavier than tellurium, r²SCAN's split-off energies were typically 5% under the measured ones (in Carrier and Wei, arXiv:cond-mat/0403409), while its gaps are usually too narrow, and its spin splittings have had only one test against measurement (Sakano et al., arXiv:1205.3005)."}, "notes": ["The bands, and so the gap, were made self-consistent with spin–orbit coupling, with no atom moved.", "Coordinates of k are in the reciprocal axes of the conventional cell.", "The remaining notes are on the crystal's structure and ground state.", "The gap in r²SCAN is typically 20 to 30% too narrow, by our tests."], "values": {"r²SCAN_gap_without_the_coupling_eV": 4.68, "r²SCAN_gap_with_the_coupling_eV": 4.67, "valence_top_at": "zone-boundary point k = (0.5, 0, 0)", "conduction_bottom_at": "zone-boundary point k = (0.5, 0, 0)", "valence_spin_splitting_meV": 0, "valence_spin_splitting_coefficient_α_eV_Å": "under 0.05", "conduction_spin_splitting_meV": 0, "conduction_spin_splitting_coefficient_α_eV_Å": "under 0.05"}, "measured": ["Measured on CsH3(SeO3)2 (P-1): optical gap 4.77 eV (single crystal, 293 K, optical absorption edge)."], "structure": {"cell": {"a": 5.893, "b": 6.561, "c": 9.268, "alpha": 92, "beta": 105.68, "gamma": 91.87}, "sites": [["Cs", "1a", 0, 0, 0], ["Cs", "1a", 0.2314, 0.5229, 0.3287], ["H", "1a", 0.3453, 0.0553, 0.4095], ["H", "1a", 0.5707, 0.7785, 0.6685], ["H", "1a", 0.5849, 0.2788, 0.1363], ["H", "1a", 0.6539, 0.7722, 0.2026], ["H", "1a", 0.6355, 0.2954, 0.6484], ["H", "1a", 0.8965, 0.4723, 0.928], ["Se", "1a", 0.3104, 0.031, 0.6976], ["Se", "1a", 0.514, 0.516, 0.9473], ["Se", "1a", 0.728, 0.0353, 0.3848], ["Se", "1a", 0.9425, 0.5282, 0.6464], ["O", "1a", 0.0367, 0.4217, 0.8137], ["O", "1a", 0.2085, 0.1118, 0.5226], ["O", "1a", 0.3949, 0.7798, 0.6563], ["O", "1a", 0.4145, 0.024, 0.321], ["O", "1a", 0.4409, 0.3285, 0.0613], ["O", "1a", 0.4765, 0.7283, 0.0384], ["O", "1a", 0.5743, 0.152, 0.7636], ["O", "1a", 0.6699, 0.385, 0.5686], ["O", "1a", 0.7643, 0.7914, 0.3073], ["O", "1a", 0.7894, 0.1886, 0.2616], ["O", "1a", 0.826, 0.5047, 0.0157], ["O", "1a", 0.8452, 0.7538, 0.686]], "relaxed_in": "r²SCAN", "starting_structure": "a calculated one from the Materials Project"}, "ground_state": {"method": "r²SCAN", "program": "dft", "energy_above_hull_meV_per_atom": 0, "magnetic_order": "none"}, "notes_on_the_results": {"notes": ["Without the coupling, neither edge is a threefold level that lies clear of the other bands, so no split-off energy is given.", "Spins at the valence edge: the band's two branches lie within 1 meV of each other. Near the zone-boundary point k = (0.5, 0, 0) they have no splitting that is linear in k, or one with a coefficient under 0.05 eV Å. The fit gives about 0.008, which is too small to be resolved here.", "Spins at the conduction edge: the band's two branches lie within 1 meV of each other. Near the zone-boundary point k = (0.5, 0, 0) they have no splitting that is linear in k, or one with a coefficient under 0.05 eV Å. The fit gives about 0.027, which is too small to be resolved here."]}, "run_times": {"this_property": ["r²SCAN+SOC single point with band energies (24 atoms, 32 k-points, with a search for the band edges over many further k-points): 55 s on 16 vCPUs (AMD EPYC)."]}}